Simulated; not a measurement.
{"formula": "PtCu3", "space_group": "Pm-3m", "property": "relaxed structure and formation energy", "method": {"name": "r²SCAN", "program": "our DFT code", "known_error": "On alloys and other crystals with few anions or none in our tests, it missed measured formation enthalpies by 0.05 eV per atom and volumes by 1.5% on average."}, "notes": ["A learned potential took the relaxation's first steps, and DFT finished it. No distortion of lower symmetry was looked for, except any that an order of spins or orbitals brings, so the crystal may be unstable against one.", "The values with spin–orbit coupling rest on a further run, with no atom moved. All the others leave it out. In our tests on six compounds, our DFT code and VASP differed by 0.01 eV per atom on average in the coupling's effect on the formation energy.", "The hull is built from a list of measured and predicted phases of these elements, in the same method. Most of those were relaxed by a learned potential and then loosely by DFT, which in a few left the potential's cell as it was.", "In our tests the cohesive energies of 22 transition metals missed by 0.4 eV per atom on average, and a compound carries its elements' errors in proportion.", "The states at the Fermi level are averaged over about 0.1 eV.", "The formation energy is relative to fcc Pt and fcc Cu."], "values": {"formation_energy_eV_per_atom": -0.158, "energy_above_hull_meV_per_atom": 0, "cohesive_energy_eV_per_atom": 4.5, "band_gap_eV": 0.0, "states_at_fermi_level_per_eV_per_atom": 0.39, "unenhanced_sommerfeld_coefficient_mJ_per_K2_per_mol_of_atoms": 0.93, "density_g_per_cm3": 12.81, "volume_Å3_per_atom": 12.5, "magnetic_order": "none", "formation_energy_with_spin_orbit_eV_per_atom": -0.147, "band_gap_with_spin_orbit_eV": 0.0, "states_at_fermi_level_with_spin_orbit_per_eV_per_atom": 0.45, "dimensions_of_bonding": 3, "is_polar": false, "nearest_neighbours_Å": {"Pt–Cu": 2.61}, "neighbours": {"Pt": "12 Cu at 2.61 Å [cuboctahedron]", "Cu": "4 Pt at 2.61 Å and 8 Cu at 2.61 Å [cuboctahedron]"}, "shortest_distances_of_other_pairs_Å": {"Pt–Pt": 3.68}, "lowest_mixture_of_other_formulas": [{"formula": "Pt3Cu8", "space_group": "C2/m", "share_of_atoms": 0.846, "formation_energy_eV_per_atom": -0.146, "structure_is_from": "Alexandria"}, {"formula": "PtCu7", "space_group": "Fm-3m", "share_of_atoms": 0.154, "formation_energy_eV_per_atom": -0.088, "structure_is_from": "Alexandria"}], "energy_above_that_mixture_meV_per_atom": -21}, "measured": ["The measured enthalpy of formation is −0.112 eV per atom, taken here to be of the form with space group Pm-3m (quoted by Abe et al., Journal of Phase Equilibria and Diffusion, 2006).", "A measured enthalpy of formation is usually for about 298 K, and from the elements in their standard states. It includes zero-point motion and the heat that the compound and its elements take up from 0 K, which a calculated formation energy leaves out.", "Measured: band gap 0 eV (ordered L1_2, metallic, no gap).", "Measured: formation enthalpy -43.2 kJ/mol, or -0.112 eV per atom.", "Measured: formation enthalpy -43.19 kJ/mol (powder, direct synthesis calorimetry)."], "structure": {"cell": {"a": 3.684}, "sites": [["Pt", "1a", 0, 0, 0], ["Cu", "3c", 0, 0.5, 0.5]], "relaxed_in": "r²SCAN", "before_relaxation": {"source": "a calculated one from the Materials Project", "space_group": "Pm-3m", "cell": {"a": 3.683}, "sites": [["Pt", "1a", 0, 0, 0], ["Cu", "3c", 0, 0.5, 0.5]]}}, "notes_on_the_results": {"notes": ["Another structure of this formula, one built by analogy with a form of PdCu₃, in space group P4/mmm, lies 2 meV per atom below the crystal, which counts as a tie, and has nearly the same volume.", "The relaxed crystal is itself among the listed phases, one from the Materials Project, and the Materials Project or the COD lists a sample in its space group.", "No lower state came from starting with parallel spins."]}, "run_times": {"relaxation_and_ground_state": ["Our DFT code, r²SCAN single point, 4 runs (4 atoms): from 3 s (686 k-points, light settings) to 13 s (686 k-points, spin-polarised, light settings) on 4 vCPUs (Intel Xeon), summing to 35 s.", "Our DFT code, r²SCAN relaxation, 2 runs (4 atoms): 18 s (686 k-points, 4 steps) and 45 s (4,394 k-points, 3 steps) on 4 vCPUs (Intel Xeon).", "Our DFT code, r²SCAN single point with band energies (4 atoms, 864 k-points, bands at 176 k-points): 8 s on 4 vCPUs (AMD EPYC).", "Our DFT code, r²SCAN single point with density of states (4 atoms, 2,916 k-points): 10 s on 4 vCPUs (Intel Xeon).", "Our DFT code, r²SCAN+SOC single point with density of states (4 atoms, 2,916 k-points): 23 s on 16 vCPUs (AMD EPYC).", "Together these used 14 vCPU-minutes."]}}